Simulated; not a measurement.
{"formula": "WBe12", "space_group": "I4/mmm", "property": "Bader charges", "method": {"name": "r²SCAN, with Bader's analysis of the density", "program": "our DFT code", "known_error": "In our tests on over 100 crystals, our DFT code's and VASP's mean charges of an element differed by 0.01 e in the median, and by about 0.3 e at most, in perchlorates, where our DFT code's match a calculation with all the electrons."}, "notes": ["Sites are numbered by element in the order of the structure's list, and are given only where an element's atoms differ by 0.05 e or more.", "A Bader charge is not an oxidation state: in a salt it's usually smaller, and in an alloy it also counts how the atoms share the space.", "Our own script averages the atoms' charges, and gives any maximum of the density on a bond between two like atoms of a non-metal or metalloid to those atoms.", "Electrons between the atoms, as in an electride, count as an atom's unless the density has a maximum there.", "The values leave out spin–orbit coupling."], "values": {"mean_charges_e": {"W": -1.8, "Be": 1.16}, "charges_of_unlike_sites_e": {"Be1": 1.26, "Be2": 0.97, "Be3": 1.24}, "mean_basin_volumes_Å3": {"W": 23.3, "Be": 3.5}, "electrons_outside_the_atoms_per_formula_unit": 12.09}, "structure": {"cell": {"a": 7.197, "c": 4.193}, "sites": [["W", "2a", 0, 0, 0], ["Be", "8f", 0.25, 0.25, 0.25], ["Be", "8i", 0.3508, 0, 0], ["Be", "8j", 0.2897, 0.5, 0]], "relaxed_in": "r²SCAN", "starting_structure": "a calculated one from the Materials Project"}, "ground_state": {"method": "r²SCAN", "program": "our DFT code", "energy_above_hull_meV_per_atom": 0, "magnetic_order": "none"}, "notes_on_the_results": {"notes": ["The density has maxima away from the nuclei, whose 12.09 electrons per formula unit belong to no atom.", "The basins leave out 40% of the cell, where the density is under 0.001 electrons per bohr³ or belongs to no atom."]}, "run_times": {"this_property": ["Our DFT code, r²SCAN single point with Bader charges (13 atoms, 864 k-points): 3.6 min on 4 vCPUs (AMD EPYC)."]}}